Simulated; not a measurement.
{"series": "CH3OH* → CH2OH* + H*, on the clean faces of conductors", "what_changes": "the face", "about": "These values are gathered from the members' own records, and the series may have further members that aren't given here. A pair of members is compared in the methods that have both. The methods disagree on it if two put it in opposite orders, each by more than any stated margin, and it's otherwise too close to tell if one is within that margin. Signs are counted likewise. A percentage is null where the mean size is within the margin. Agreement between methods doesn't show that they're right.", "quantities": [{"quantity": "the reaction's energy, in eV", "methods_and_checks": ["Plane-wave PAW DFT. rev-vdW-DF2 made the structures and vibrations, from starts that learned potentials proposed, and r²SCAN+rVV10, optB88-vdW and RPBE are single points on those structures. optB88-vdW is close kin to rev-vdW-DF2, so their agreement shows little, and RPBE has no dispersion, so it binds large fragments too weakly. A star marks what is adsorbed. Each fragment is alone in its cell on a clean face, where a film that grows is crowded and rough. Energies are electronic, with no zero-point energy unless they say so. Against 9 binding energies of H, O and small molecules on Ru, Rh and Ir, derived from measurements, the mean absolute error was 0.33 eV (29% of the mean size) in rev-vdW-DF2, 0.49 (43%) in r²SCAN+rVV10, 0.33 (29%) in optB88-vdW and 0.29 (25%) in RPBE. In rev-vdW-DF2, all of them were too strong. RPBE's error is mostly that of NH₃ and two alkanes, which it binds too weakly or not at all. In rev-vdW-DF2, 7 differences between them of over 0.2 eV (0.61 on average) were 25% off, and 100% had the right sign. So rev-vdW-DF2 missed our pass mark (0.2 eV and 25%, with differences under 50% off and 85% right in sign). Trends between faces are barely tested. No measured case had a halogen, a precursor or a large ligand, or was on Mo or a compound."], "members": [{"member": "Al₃Sc(111)", "rev-vdW-DF2": 0.14, "r²SCAN+rVV10": 0.1, "optB88-vdW": 0.14, "RPBE": 0.38}, {"member": "Al₃Ta(110)", "rev-vdW-DF2": 0.39, "r²SCAN+rVV10": 0.44, "optB88-vdW": 0.33, "RPBE": 0.5}, {"member": "Al₃Ti(110)", "rev-vdW-DF2": 0.35, "r²SCAN+rVV10": 0.36, "optB88-vdW": 0.32, "RPBE": 0.54}, {"member": "C49-TiSi₂(021)", "rev-vdW-DF2": -0.61, "r²SCAN+rVV10": -0.76, "optB88-vdW": -0.57, "RPBE": -0.25}, {"member": "C54-TiSi₂(111)", "rev-vdW-DF2": 0.19, "r²SCAN+rVV10": 0.19, "optB88-vdW": 0.22, "RPBE": 0.31}, {"member": "C54-TiSi₂(131)", "rev-vdW-DF2": 0.36, "r²SCAN+rVV10": 0.37, "optB88-vdW": 0.38, "RPBE": 0.59}, {"member": "Co(0001)", "rev-vdW-DF2": 0.03, "r²SCAN+rVV10": -0.05, "optB88-vdW": 0.16, "RPBE": 0.41}, {"member": "CoAl(110)", "rev-vdW-DF2": -0.47, "r²SCAN+rVV10": -0.69, "optB88-vdW": -0.29, "RPBE": -0.09}, {"member": "CoSi(100)", "rev-vdW-DF2": 0.38, "r²SCAN+rVV10": 0.33, "optB88-vdW": 0.41, "RPBE": 0.51}, {"member": "CoSi₂(110)", "rev-vdW-DF2": 0.04, "r²SCAN+rVV10": -0.09, "optB88-vdW": 0.07, "RPBE": 0.32}, {"member": "CoSi₂(111)", "rev-vdW-DF2": 0.17, "r²SCAN+rVV10": 0.08, "optB88-vdW": 0.2, "RPBE": 0.22}, {"member": "CsCl-type RuSi(110)", "rev-vdW-DF2": 0.52, "r²SCAN+rVV10": 0.56, "optB88-vdW": 0.59, "RPBE": 0.76}, {"member": "D0₂₃-ZrAl₃(110)", "rev-vdW-DF2": -0.09, "r²SCAN+rVV10": -0.13, "optB88-vdW": -0.13, "RPBE": 0.04}, {"member": "HfN(100)", "rev-vdW-DF2": -0.2, "r²SCAN+rVV10": -0.53, "optB88-vdW": -0.37, "RPBE": -0.23}, {"member": "HfSi(210)", "rev-vdW-DF2": 0.71, "r²SCAN+rVV10": 0.75, "optB88-vdW": 0.74, "RPBE": 0.92}, {"member": "Ir(100)", "rev-vdW-DF2": -0.49, "r²SCAN+rVV10": -0.62, "optB88-vdW": -0.41, "RPBE": -0.27}, {"member": "Ir(111)", "rev-vdW-DF2": -0.22, "r²SCAN+rVV10": -0.32, "optB88-vdW": -0.16, "RPBE": -0.01}, {"member": "Ir(211)", "rev-vdW-DF2": -0.79, "r²SCAN+rVV10": -0.92, "optB88-vdW": -0.69, "RPBE": -0.65}, {"member": "IrAl(110)", "rev-vdW-DF2": -0.3, "r²SCAN+rVV10": -0.43, "optB88-vdW": -0.21, "RPBE": -0.08}, {"member": "IrSi(011)", "rev-vdW-DF2": 0.24, "r²SCAN+rVV10": 0.08, "optB88-vdW": 0.35, "RPBE": 0.47}, {"member": "MnP-type RhSi(011)", "rev-vdW-DF2": 0.31, "r²SCAN+rVV10": 0.3, "optB88-vdW": 0.25, "RPBE": 0.21}, {"member": "Mo(110)", "rev-vdW-DF2": -0.56, "r²SCAN+rVV10": -0.66, "optB88-vdW": -0.47, "RPBE": -0.26}, {"member": "Mo(111)", "rev-vdW-DF2": -0.33, "r²SCAN+rVV10": -0.47, "optB88-vdW": -0.28, "RPBE": -0.07}, {"member": "Mo(321)", "rev-vdW-DF2": -0.6, "r²SCAN+rVV10": -0.74, "optB88-vdW": -0.57, "RPBE": -0.54}, {"member": "Mo₃Si(110)", "rev-vdW-DF2": 0.35, "r²SCAN+rVV10": 0.34, "optB88-vdW": 0.43, "RPBE": 0.52}, {"member": "Mo₅Si₃(110)", "rev-vdW-DF2": -0.2, "r²SCAN+rVV10": -0.16, "optB88-vdW": -0.18, "RPBE": -0.06}, {"member": "NbSi₂(10-12)", "rev-vdW-DF2": -0.38, "r²SCAN+rVV10": -0.48, "optB88-vdW": -0.35, "RPBE": -0.08}, {"member": "Ni(111)", "rev-vdW-DF2": 0.05, "r²SCAN+rVV10": 0.02, "optB88-vdW": 0.19, "RPBE": 0.42}, {"member": "NiAl(100)", "rev-vdW-DF2": -0.63, "r²SCAN+rVV10": -0.72, "optB88-vdW": -0.71, "RPBE": -0.46}, {"member": "NiAl(110)", "rev-vdW-DF2": 0.53, "r²SCAN+rVV10": 0.39, "optB88-vdW": 0.61, "RPBE": 0.79}, {"member": "NiSi(010)", "rev-vdW-DF2": -0.44, "r²SCAN+rVV10": -0.63, "optB88-vdW": -0.42, "RPBE": -0.22}, {"member": "NiSi(111)", "rev-vdW-DF2": -0.41, "r²SCAN+rVV10": -0.48, "optB88-vdW": -0.43, "RPBE": -0.34}, {"member": "NiSi₂(111)", "rev-vdW-DF2": -0.16, "r²SCAN+rVV10": -0.28, "optB88-vdW": -0.2, "RPBE": -0.16}, {"member": "Ni₂Al₃(10-11)", "rev-vdW-DF2": -0.5, "r²SCAN+rVV10": -0.58, "optB88-vdW": -0.58, "RPBE": -0.39}, {"member": "Pt(111)", "rev-vdW-DF2": -0.27, "r²SCAN+rVV10": -0.37, "optB88-vdW": -0.17, "RPBE": -0.14}, {"member": "PtSi(011)", "rev-vdW-DF2": -0.48, "r²SCAN+rVV10": -0.59, "optB88-vdW": -0.49, "RPBE": -0.59}, {"member": "Rh(100)", "rev-vdW-DF2": -0.23, "r²SCAN+rVV10": -0.34, "optB88-vdW": -0.16, "RPBE": 0.04}, {"member": "Rh(111)", "rev-vdW-DF2": -0.13, "r²SCAN+rVV10": -0.22, "optB88-vdW": -0.04, "RPBE": 0.12}, {"member": "Rh(211)", "rev-vdW-DF2": -0.35, "r²SCAN+rVV10": -0.45, "optB88-vdW": -0.28, "RPBE": -0.16}, {"member": "RhAl(110)", "rev-vdW-DF2": 0.02, "r²SCAN+rVV10": -0.08, "optB88-vdW": 0.12, "RPBE": 0.26}, {"member": "Ru(0001)", "rev-vdW-DF2": -0.25, "r²SCAN+rVV10": -0.35, "optB88-vdW": -0.1, "RPBE": 0.07}, {"member": "Ru(10-11)", "rev-vdW-DF2": -0.46, "r²SCAN+rVV10": -0.6, "optB88-vdW": -0.29, "RPBE": -0.1}, {"member": "Ru(10-15)", "rev-vdW-DF2": -0.44, "r²SCAN+rVV10": -0.52, "optB88-vdW": -0.37, "RPBE": -0.26}, {"member": "RuAl(100)", "rev-vdW-DF2": -0.07, "r²SCAN+rVV10": 0.15, "optB88-vdW": -0.18, "RPBE": -0.03}, {"member": "RuAl(110)", "rev-vdW-DF2": -0.24, "r²SCAN+rVV10": -0.38, "optB88-vdW": -0.08, "RPBE": 0.1}, {"member": "ScSi(010)", "rev-vdW-DF2": -0.02, "r²SCAN+rVV10": -0.07, "optB88-vdW": -0.11, "RPBE": 0.1}, {"member": "TaSi₂(10-12)", "rev-vdW-DF2": -0.32, "r²SCAN+rVV10": -0.46, "optB88-vdW": -0.29, "RPBE": -0.01}, {"member": "TiN(100)", "rev-vdW-DF2": 1.01, "r²SCAN+rVV10": 0.78, "optB88-vdW": 0.9, "RPBE": 1.09}, {"member": "Ti₅Si₃(0001)", "note": "CH3OH* has no spin in r²SCAN+rVV10, which would make the slab a stronger magnet. Its energy includes rev-vdW-DF2's change with spin less the clean slab's, of -0.01 eV. CH3OH* had the program's warning on its electronic state: unconfirmed state. CH2OH* has no spin in r²SCAN+rVV10, which would make the slab a stronger magnet. Its energy includes rev-vdW-DF2's change with spin less the clean slab's, of -0.03 eV. CH2OH* had the program's warning on its electronic state: unconfirmed state. H* has no spin in r²SCAN+rVV10, which would make the slab a stronger magnet. Its energy includes rev-vdW-DF2's change with spin less the clean slab's, of -0.03 eV. H* had the program's warning on its electronic state: changed order, unconfirmed state.", "rev-vdW-DF2": -1.76, "r²SCAN+rVV10": -1.87, "optB88-vdW": -1.67, "RPBE": -1.3}, {"member": "W(110)", "rev-vdW-DF2": -0.6, "r²SCAN+rVV10": -0.8, "optB88-vdW": -0.48, "RPBE": -0.35}, {"member": "ZrSi₂(021)", "rev-vdW-DF2": -0.69, "r²SCAN+rVV10": -0.84, "optB88-vdW": -0.64, "RPBE": -0.47}, {"member": "hexagonal MoSi₂(10-11)", "note": "CH2OH* moves an atom of the slab by 0.88 Å, so it doesn't simply lie on the face as that was cut.", "rev-vdW-DF2": -0.2, "r²SCAN+rVV10": -0.39, "optB88-vdW": -0.21, "RPBE": 0.03}, {"member": "tetragonal MoSi₂(110)", "rev-vdW-DF2": 0.48, "r²SCAN+rVV10": 0.58, "optB88-vdW": 0.46, "RPBE": 0.66}, {"member": "tetragonal MoSi₂(112)", "rev-vdW-DF2": -0.35, "r²SCAN+rVV10": -0.4, "optB88-vdW": -0.39, "RPBE": -0.42}, {"member": "tetragonal WSi₂(112)", "rev-vdW-DF2": -0.44, "r²SCAN+rVV10": -0.48, "optB88-vdW": -0.47, "RPBE": -0.51}, {"member": "β-Mo₂N(001)", "note": "CH2OH* had the program's warning on its electronic state: density in vacuum.", "rev-vdW-DF2": -0.18, "r²SCAN+rVV10": -0.21, "optB88-vdW": -0.11, "RPBE": 0.09}, {"member": "γ-TiAl(110)", "rev-vdW-DF2": 0.06, "r²SCAN+rVV10": 0.06, "optB88-vdW": 0.03, "RPBE": 0.26}, {"member": "δ-Ni₂Si(100)", "rev-vdW-DF2": 0.45, "r²SCAN+rVV10": 0.41, "optB88-vdW": 0.54, "RPBE": 0.65}, {"member": "ε-TaN(10-11)", "rev-vdW-DF2": -0.66, "r²SCAN+rVV10": -0.71, "optB88-vdW": -0.61, "RPBE": -0.36}, {"member": "η₂-CuAl(001)", "rev-vdW-DF2": -0.06, "r²SCAN+rVV10": 0.03, "optB88-vdW": -0.17, "RPBE": 0.07}, {"member": "θ-CuAl₂(001)", "rev-vdW-DF2": 0.31, "r²SCAN+rVV10": 0.4, "optB88-vdW": 0.21, "RPBE": 0.38}, {"member": "θ-CuAl₂(101)", "rev-vdW-DF2": 0.32, "r²SCAN+rVV10": 0.16, "optB88-vdW": 0.29, "RPBE": 0.51}], "agreement": {"margin": 0.05, "all methods but RPBE": {"on_each_member's_sign": {"agree": 53, "disagree": 3, "too_close_to_tell": 6}, "on_each_pair's_order": {"agree": 1561, "disagree": 72, "too_close_to_tell": 258}}, "all methods": {"on_each_member's_sign": {"agree": 45, "disagree": 9, "too_close_to_tell": 8}, "on_each_pair's_order": {"agree": 1489, "disagree": 143, "too_close_to_tell": 259}}, "r²SCAN+rVV10 against rev-vdW-DF2": {"on_each_member's_sign": {"agree": 55, "disagree": 1, "too_close_to_tell": 6}, "on_each_pair's_order": {"agree": 1664, "disagree": 19, "too_close_to_tell": 208}, "mean_difference": -0.0777, "mean_absolute_difference_as_percent_of_the_mean_size": 27.0, "mean_absolute_difference_in_changes_between_members_as_percent_of_their_mean_size": 20.2}, "optB88-vdW against rev-vdW-DF2": {"on_each_member's_sign": {"agree": 55, "disagree": 0, "too_close_to_tell": 7}, "on_each_pair's_order": {"agree": 1631, "disagree": 29, "too_close_to_tell": 231}, "mean_difference": 0.0287, "mean_absolute_difference_as_percent_of_the_mean_size": 18.8, "mean_absolute_difference_in_changes_between_members_as_percent_of_their_mean_size": 18.1}, "RPBE against rev-vdW-DF2": {"on_each_member's_sign": {"agree": 46, "disagree": 5, "too_close_to_tell": 11}, "on_each_pair's_order": {"agree": 1587, "disagree": 70, "too_close_to_tell": 234}, "mean_difference": 0.188, "mean_absolute_difference_as_percent_of_the_mean_size": 54.0, "mean_absolute_difference_in_changes_between_members_as_percent_of_their_mean_size": 28.1}}}, {"quantity": "the barrier, as the rise from the reactants to the highest of them, the top and the products, in eV", "methods_and_checks": ["Plane-wave PAW DFT. rev-vdW-DF2 made the structures and vibrations, from starts that learned potentials proposed, and r²SCAN+rVV10, optB88-vdW and RPBE are single points on those structures. optB88-vdW is close kin to rev-vdW-DF2, so their agreement shows little, and RPBE has no dispersion, so it binds large fragments too weakly. A star marks what is adsorbed. Each fragment is alone in its cell on a clean face, where a film that grows is crowded and rough. Energies are electronic, with no zero-point energy unless they say so. Against 15 barriers of small molecules on Ru, Rh, Ir and NiAl, derived from measurements (three are those of functionals that match molecular beams, one of them RPBE), the mean absolute error was 0.41 eV (46% of the mean size) in rev-vdW-DF2, 0.50 (55%) in r²SCAN+rVV10, 0.35 (39%) in optB88-vdW and 0.16 (18%) in RPBE. On average rev-vdW-DF2 put the 7 from the gas 0.56 eV (77%) too low, the 5 splittings on the surface 0.29 eV (31%) too low and the 3 recombinations 0.28 eV (22%) too high. In rev-vdW-DF2, 29 differences between them of over 0.2 eV (0.87 on average) were 58% off, and 86% had the right sign. So rev-vdW-DF2 missed our pass mark (0.2 eV and 25%, with differences under 50% off and 85% right in sign). RPBE met it. Trends between faces are barely tested. No measured case had a halogen, a precursor or a large ligand, or was on Mo or a silicide."], "members": [{"member": "Al₃Sc(111)", "rev-vdW-DF2": 1.47, "r²SCAN+rVV10": 1.57, "optB88-vdW": 1.53, "RPBE": 1.65}, {"member": "Al₃Ta(110)", "note": "The minimum just after the top lies 0.34 eV below the products apart, so the way back from there is that much higher.", "rev-vdW-DF2": 1.63, "r²SCAN+rVV10": 1.67, "optB88-vdW": 1.68, "RPBE": 1.77}, {"member": "Al₃Ti(110)", "note": "The minimum just after the top lies 0.28 eV below the products apart, so the way back from there is that much higher.", "rev-vdW-DF2": 1.69, "r²SCAN+rVV10": 1.74, "optB88-vdW": 1.73, "RPBE": 1.82}, {"member": "C49-TiSi₂(021)", "rev-vdW-DF2": 1.24, "r²SCAN+rVV10": 1.26, "optB88-vdW": 1.33, "RPBE": 1.64}, {"member": "C54-TiSi₂(111)", "rev-vdW-DF2": 1.38, "r²SCAN+rVV10": 1.49, "optB88-vdW": 1.47, "RPBE": 1.48}, {"member": "C54-TiSi₂(131)", "rev-vdW-DF2": 1.05, "r²SCAN+rVV10": 1.14, "optB88-vdW": 1.12, "RPBE": 1.23}, {"member": "Co(0001)", "rev-vdW-DF2": 0.86, "r²SCAN+rVV10": 0.94, "optB88-vdW": 0.97, "RPBE": 1.14}, {"member": "CoAl(110)", "rev-vdW-DF2": 0.62, "r²SCAN+rVV10": 0.53, "optB88-vdW": 0.75, "RPBE": 0.87}, {"member": "CoSi(100)", "rev-vdW-DF2": 0.96, "r²SCAN+rVV10": 1.05, "optB88-vdW": 1.04, "RPBE": 1.03}, {"member": "CoSi₂(110)", "rev-vdW-DF2": 1.14, "r²SCAN+rVV10": 1.1, "optB88-vdW": 1.26, "RPBE": 1.39}, {"member": "CoSi₂(111)", "rev-vdW-DF2": 1.34, "r²SCAN+rVV10": 1.24, "optB88-vdW": 1.47, "RPBE": 1.52}, {"member": "CsCl-type RuSi(110)", "rev-vdW-DF2": 1.13, "r²SCAN+rVV10": 1.23, "optB88-vdW": 1.22, "RPBE": 1.19}, {"member": "D0₂₃-ZrAl₃(110)", "rev-vdW-DF2": 1.6, "r²SCAN+rVV10": 1.67, "optB88-vdW": 1.65, "RPBE": 1.71}, {"member": "HfN(100)", "rev-vdW-DF2": 1.43, "r²SCAN+rVV10": 1.4, "optB88-vdW": 1.49, "RPBE": 1.62}, {"member": "HfSi(210)", "rev-vdW-DF2": 1.37, "r²SCAN+rVV10": 1.47, "optB88-vdW": 1.45, "RPBE": 1.53}, {"member": "Ir(100)", "rev-vdW-DF2": 0.53, "r²SCAN+rVV10": 0.48, "optB88-vdW": 0.63, "RPBE": 0.72}, {"member": "Ir(111)", "rev-vdW-DF2": 0.72, "r²SCAN+rVV10": 0.75, "optB88-vdW": 0.81, "RPBE": 0.75}, {"member": "Ir(211)", "rev-vdW-DF2": 0.46, "r²SCAN+rVV10": 0.39, "optB88-vdW": 0.56, "RPBE": 0.56}, {"member": "IrAl(110)", "rev-vdW-DF2": 0.83, "r²SCAN+rVV10": 0.74, "optB88-vdW": 0.97, "RPBE": 1.01}, {"member": "IrSi(011)", "rev-vdW-DF2": 1.47, "r²SCAN+rVV10": 1.56, "optB88-vdW": 1.53, "RPBE": 1.62}, {"member": "MnP-type RhSi(011)", "rev-vdW-DF2": 1.4, "r²SCAN+rVV10": 1.49, "optB88-vdW": 1.52, "RPBE": 1.62}, {"member": "Mo(110)", "rev-vdW-DF2": 0.69, "r²SCAN+rVV10": 0.72, "optB88-vdW": 0.78, "RPBE": 0.91}, {"member": "Mo(111)", "rev-vdW-DF2": 0.81, "r²SCAN+rVV10": 0.86, "optB88-vdW": 0.88, "RPBE": 0.92}, {"member": "Mo(321)", "rev-vdW-DF2": 0.67, "r²SCAN+rVV10": 0.69, "optB88-vdW": 0.75, "RPBE": 0.83}, {"member": "Mo₃Si(110)", "rev-vdW-DF2": 1.32, "r²SCAN+rVV10": 1.44, "optB88-vdW": 1.38, "RPBE": 1.33}, {"member": "Mo₅Si₃(110)", "rev-vdW-DF2": 0.95, "r²SCAN+rVV10": 1.03, "optB88-vdW": 1.04, "RPBE": 1.07}, {"member": "NbSi₂(10-12)", "rev-vdW-DF2": 1.26, "r²SCAN+rVV10": 1.33, "optB88-vdW": 1.32, "RPBE": 1.31}, {"member": "Ni(111)", "rev-vdW-DF2": 0.81, "r²SCAN+rVV10": 0.98, "optB88-vdW": 0.91, "RPBE": 0.93}, {"member": "NiAl(100)", "rev-vdW-DF2": 1.2, "r²SCAN+rVV10": 1.24, "optB88-vdW": 1.26, "RPBE": 1.37}, {"member": "NiAl(110)", "rev-vdW-DF2": 1.38, "r²SCAN+rVV10": 1.33, "optB88-vdW": 1.49, "RPBE": 1.61}, {"member": "NiSi(010)", "rev-vdW-DF2": 1.29, "r²SCAN+rVV10": 1.33, "optB88-vdW": 1.38, "RPBE": 1.44}, {"member": "NiSi(111)", "rev-vdW-DF2": 1.59, "r²SCAN+rVV10": 1.66, "optB88-vdW": 1.67, "RPBE": 1.54}, {"member": "NiSi₂(111)", "rev-vdW-DF2": 1.68, "r²SCAN+rVV10": 1.76, "optB88-vdW": 1.74, "RPBE": 1.7}, {"member": "Ni₂Al₃(10-11)", "rev-vdW-DF2": 1.37, "r²SCAN+rVV10": 1.41, "optB88-vdW": 1.43, "RPBE": 1.51}, {"member": "Pt(111)", "rev-vdW-DF2": 0.64, "r²SCAN+rVV10": 0.63, "optB88-vdW": 0.73, "RPBE": 0.71}, {"member": "PtSi(011)", "rev-vdW-DF2": 1.48, "r²SCAN+rVV10": 1.58, "optB88-vdW": 1.47, "RPBE": 1.45}, {"member": "Rh(100)", "rev-vdW-DF2": 0.48, "r²SCAN+rVV10": 0.43, "optB88-vdW": 0.58, "RPBE": 0.72}, {"member": "Rh(111)", "rev-vdW-DF2": 0.68, "r²SCAN+rVV10": 0.65, "optB88-vdW": 0.79, "RPBE": 0.89}, {"member": "Rh(211)", "rev-vdW-DF2": 0.46, "r²SCAN+rVV10": 0.42, "optB88-vdW": 0.57, "RPBE": 0.68}, {"member": "RhAl(110)", "rev-vdW-DF2": 0.89, "r²SCAN+rVV10": 0.85, "optB88-vdW": 1.02, "RPBE": 1.1}, {"member": "Ru(0001)", "rev-vdW-DF2": 0.66, "r²SCAN+rVV10": 0.64, "optB88-vdW": 0.77, "RPBE": 0.88}, {"member": "Ru(10-11)", "rev-vdW-DF2": 0.52, "r²SCAN+rVV10": 0.51, "optB88-vdW": 0.62, "RPBE": 0.74}, {"member": "Ru(10-15)", "rev-vdW-DF2": 0.41, "r²SCAN+rVV10": 0.39, "optB88-vdW": 0.52, "RPBE": 0.63}, {"member": "RuAl(100)", "rev-vdW-DF2": 1.44, "r²SCAN+rVV10": 1.49, "optB88-vdW": 1.5, "RPBE": 1.59}, {"member": "RuAl(110)", "rev-vdW-DF2": 0.65, "r²SCAN+rVV10": 0.62, "optB88-vdW": 0.76, "RPBE": 0.85}, {"member": "ScSi(010)", "rev-vdW-DF2": 1.14, "r²SCAN+rVV10": 1.21, "optB88-vdW": 1.18, "RPBE": 1.38}, {"member": "TaSi₂(10-12)", "rev-vdW-DF2": 1.32, "r²SCAN+rVV10": 1.38, "optB88-vdW": 1.39, "RPBE": 1.35}, {"member": "TiN(100)", "rev-vdW-DF2": 1.54, "r²SCAN+rVV10": 1.53, "optB88-vdW": 1.59, "RPBE": 1.73}, {"member": "Ti₅Si₃(0001)", "note": "CH3OH* has no spin in r²SCAN+rVV10, which would make the slab a stronger magnet. Its energy includes rev-vdW-DF2's change with spin less the clean slab's, of -0.01 eV. CH3OH* had the program's warning on its electronic state: unconfirmed state. CH2OH* has no spin in r²SCAN+rVV10, which would make the slab a stronger magnet. Its energy includes rev-vdW-DF2's change with spin less the clean slab's, of -0.03 eV. CH2OH* had the program's warning on its electronic state: unconfirmed state. H* has no spin in r²SCAN+rVV10, which would make the slab a stronger magnet. Its energy includes rev-vdW-DF2's change with spin less the clean slab's, of -0.03 eV. H* had the program's warning on its electronic state: changed order, unconfirmed state. The top has no spin in r²SCAN+rVV10, which would make the slab a stronger magnet. Its energy includes rev-vdW-DF2's change with spin less the clean slab's, of -0.02 eV. The top had the program's warning on its electronic state: unconfirmed state.", "rev-vdW-DF2": 0.66, "r²SCAN+rVV10": 0.71, "optB88-vdW": 0.75, "RPBE": 0.94}, {"member": "W(110)", "rev-vdW-DF2": 0.72, "r²SCAN+rVV10": 0.72, "optB88-vdW": 0.82, "RPBE": 0.91}, {"member": "ZrSi₂(021)", "rev-vdW-DF2": 1.43, "r²SCAN+rVV10": 1.47, "optB88-vdW": 1.53, "RPBE": 1.68}, {"member": "hexagonal MoSi₂(10-11)", "note": "CH2OH* moves an atom of the slab by 0.88 Å, so it doesn't simply lie on the face as that was cut.", "rev-vdW-DF2": 1.38, "r²SCAN+rVV10": 1.4, "optB88-vdW": 1.48, "RPBE": 1.58}, {"member": "tetragonal MoSi₂(110)", "rev-vdW-DF2": 1.29, "r²SCAN+rVV10": 1.4, "optB88-vdW": 1.36, "RPBE": 1.33}, {"member": "tetragonal MoSi₂(112)", "rev-vdW-DF2": 1.7, "r²SCAN+rVV10": 1.79, "optB88-vdW": 1.77, "RPBE": 1.68}, {"member": "tetragonal WSi₂(112)", "rev-vdW-DF2": 1.58, "r²SCAN+rVV10": 1.67, "optB88-vdW": 1.57, "RPBE": 1.57}, {"member": "β-Mo₂N(001)", "note": "CH2OH* had the program's warning on its electronic state: density in vacuum.", "rev-vdW-DF2": 0.81, "r²SCAN+rVV10": 0.82, "optB88-vdW": 0.89, "RPBE": 1.05}, {"member": "γ-TiAl(110)", "rev-vdW-DF2": 1.61, "r²SCAN+rVV10": 1.71, "optB88-vdW": 1.67, "RPBE": 1.81}, {"member": "δ-Ni₂Si(100)", "rev-vdW-DF2": 0.92, "r²SCAN+rVV10": 0.93, "optB88-vdW": 1.04, "RPBE": 1.11}, {"member": "ε-TaN(10-11)", "rev-vdW-DF2": 0.82, "r²SCAN+rVV10": 0.81, "optB88-vdW": 0.88, "RPBE": 0.99}, {"member": "η₂-CuAl(001)", "rev-vdW-DF2": 1.49, "r²SCAN+rVV10": 1.6, "optB88-vdW": 1.54, "RPBE": 1.64}, {"member": "θ-CuAl₂(001)", "rev-vdW-DF2": 1.59, "r²SCAN+rVV10": 1.62, "optB88-vdW": 1.64, "RPBE": 1.71}, {"member": "θ-CuAl₂(101)", "rev-vdW-DF2": 1.75, "r²SCAN+rVV10": 1.63, "optB88-vdW": 1.82, "RPBE": 1.89}], "agreement": {"margin": 0.05, "all methods but RPBE": {"on_each_member's_sign": {"agree": 62, "disagree": 0}, "on_each_pair's_order": {"agree": 1624, "disagree": 19, "too_close_to_tell": 248}}, "all methods": {"on_each_member's_sign": {"agree": 62, "disagree": 0}, "on_each_pair's_order": {"agree": 1524, "disagree": 84, "too_close_to_tell": 283}}, "r²SCAN+rVV10 against rev-vdW-DF2": {"on_each_member's_sign": {"agree": 62, "disagree": 0}, "on_each_pair's_order": {"agree": 1664, "disagree": 8, "too_close_to_tell": 219}, "mean_difference": 0.0306, "mean_absolute_difference_as_percent_of_the_mean_size": 5.4, "mean_absolute_difference_in_changes_between_members_as_percent_of_their_mean_size": 15.9}, "optB88-vdW against rev-vdW-DF2": {"on_each_member's_sign": {"agree": 62, "disagree": 0}, "on_each_pair's_order": {"agree": 1691, "disagree": 0, "too_close_to_tell": 200}, "mean_difference": 0.0816, "mean_absolute_difference_as_percent_of_the_mean_size": 7.3, "mean_absolute_difference_in_changes_between_members_as_percent_of_their_mean_size": 7.3}, "RPBE against rev-vdW-DF2": {"on_each_member's_sign": {"agree": 62, "disagree": 0}, "on_each_pair's_order": {"agree": 1593, "disagree": 41, "too_close_to_tell": 257}, "mean_difference": 0.154, "mean_absolute_difference_as_percent_of_the_mean_size": 14.0, "mean_absolute_difference_in_changes_between_members_as_percent_of_their_mean_size": 21.2}}}]}